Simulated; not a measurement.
{"formula": "HgAlSeBr", "space_group": "P3m1", "property": "refractive index and optical absorption", "method": {"name": "r²SCAN+rVV10 by independent particles, moved to HSE06's gap, without excitons, local fields, phonons or spin–orbit coupling", "program": "dft", "known_error": "In our tests on 54 crystals with direct gaps over 1.2 eV, it missed the refractive index measured below the gap by 3% on average, while Abbe numbers were about a quarter too high, and absorption near the edge was often only half the measured."}, "notes": ["Local fields would lower the index and the absorption most for light polarised perpendicular to its layers. In our tests on four layered semiconductors, that index less the one within the layers was 0.2 to 0.6 too high, so a large birefringence may be half the real one, and a small one many times too small or of the wrong sign.", "The onsets share the error of HSE06's gap. In our tests on 150 semiconductors to which it gave 1 to 4 eV, HSE06 missed the measured gap by 0.3 eV on average, and was up to about 1 eV too narrow in ionic ones.", "The remaining notes are on the crystal's structure and ground state.", "The gap in r²SCAN+rVV10 is typically 20 to 30% too narrow, by our tests."], "caution": "The crystal's structure or ground state is in some doubt; see the notes after the results.", "values": {"refractive_index_at_long_wavelengths": 2.33, "electronic_permittivity": 5.41, "refractive_index_at_589_nm": 2.52, "refractive_index_at_589_nm_by_polarisation": {"across c": 2.58, "along c": 2.42}, "birefringence_at_long_wavelengths": 0.069, "birefringence_at_589_nm": 0.157, "abbe_number": null, "onset_of_direct_absorption_at_1_per_μm_eV": 2.75, "onset_above_band_gap_eV": 0.5, "onset_of_direct_absorption_at_10_per_μm_eV": 2.85, "direct_absorption_at_589_nm_per_μm": 0, "efficiency_of_an_ideal_solar_cell_0.5_μm_thick_by_direct_absorption_percent": 6.2}, "structure": {"cell": {"a": 3.77, "c": 9.434}, "sites": [["Hg", "1a", 0, 0, 0], ["Al", "1b", "1/3", "2/3", 0.4476], ["Se", "1c", "2/3", "1/3", 0.3322], ["Br", "1b", "1/3", "2/3", 0.6849]], "relaxed_in": "r²SCAN+rVV10", "starting_structure": "a calculated one from the Alexandria database"}, "ground_state": {"method": "r²SCAN+rVV10", "program": "dft", "energy_above_hull_meV_per_atom": 73, "magnetic_order": "none"}, "notes_on_the_results": {"notes": ["Every transition is moved up by 0.20 eV, which makes the least direct gap 2.74 eV, as in HSE06. The band gap in HSE06 is 2.24 eV, and without phonons nothing is absorbed between the two.", "The transition across r²SCAN+rVV10's least direct gap, at M, is allowed: its Kane energy 2|p|²/m is 1.55 eV, as a mean over polarisations (1.6 across c and 1.4 along c).", "The polarisations' onsets lie close together: their spread, from where one reaches 1 per μm to where all do, is 0.01 eV.", "Up to 10 eV, the mean ε₂, smoothed by 0.1 eV, has peaks of 4.2 at 3.4 eV, 4.7 at 4.7 eV, 9.8 at 6.0 eV and 5.0 at 8.2 eV.", "The mean index rises by 0.2388 from 656 to 486 nm, for an Abbe number of 6.4, which doesn't count, since the crystal absorbs at or near those wavelengths.", "Sunlight (AM1.5G) offers 9.9 mA/cm² above the band gap of 2.24 eV, of which a film 500 nm thick on a mirror, with no reflection at its front, absorbs 3.5 by direct transitions. With only the radiative loss of a perfect absorber with that gap, a film's efficiency would be 6.2%. With so indirect a gap a real film also absorbs with a phonon's help, as silicon does, and could be far more efficient.", "Spin–orbit coupling, which is left out, narrows the band gap by 0.05 eV, but hardly changes the least direct one.", "The remaining notes are on the crystal's structure and ground state.", "The crystal's relaxation moved far from the starting structure.", "The crystal's relaxation began in space group Cm with 4 atoms in the primitive cell, and ended within 0.03 Å of the higher symmetry of space group P3m1."]}, "run_times": {"this_property": ["HSE06 single point with band energies (4 atoms, 72 k-points, bands at 1 k-point): 10 s on 16 vCPUs (Intel Xeon).", "r²SCAN+rVV10 single point with independent-particle optics (4 atoms, 144 k-points, 45 bands, k·p interpolation between the k-points): 49 s on 4 vCPUs (Intel Xeon).", "r²SCAN+rVV10 single point with independent-particle optics (4 atoms, 144 k-points, 1 k-point for the optics, 10 empty bands): 27 s on 4 vCPUs (Intel Xeon).", "Together these used 7.7 vCPU-minutes."]}}